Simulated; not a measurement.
{"formula": "Tl3AsS4", "space_group": "Pnma", "property": "the band gap in LAK, TASK, mTASK or HLE17, semilocal stand-ins for a hybrid", "method": {"name": "a meta-GGA made for gaps, starting from the crystal as relaxed in r²SCAN+rVV10", "program": "VASP 6.6.1", "settings": {"functional": "mTASK"}, "run_in": "mTASK", "in_general": "Each meta-GGA is self-consistent on the ground state's structure and magnetic order, without spin–orbit coupling. Against measured gaps, our mean signed errors for s–p semiconductors and for insulators over 4.5 eV were: TASK +0.1 and −0.5 eV, mTASK +0.4 and +0.5, LAK −0.2 and −2.4, HLE17 −0.3 and −1.7, and r²SCAN −0.6 and −2.5. All were low for oxides with empty d shells, and TASK averaged −0.7 in oxides and fluorides. VASP gives the levels, and our own scripts find the band edges. Any check in GPAW calls Libxc through a wrapper of our own for LAK and HLE17, and makes some of its PAW files afresh.", "caveats": ["With Tl, Pb or Bi, mTASK's gaps lay 1.0 eV over the measured ones on average in our six tests, partly for want of spin–orbit coupling."]}, "notes": ["With Tl, Pb or Bi, mTASK's gaps lay 1.0 eV over the measured ones on average in our six tests, partly for want of spin–orbit coupling."], "structure": {"cell": {"a": 8.889, "b": 10.781, "c": 9.083}, "sites": [["Tl", "4c", 0.1121, 0.25, 0.1098], ["Tl", "8d", 0.0633, 0.5485, 0.3045], ["As", "4c", 0.2187, 0.25, 0.5271], ["S", "4c", 0.1936, 0.25, 0.7674], ["S", "4c", 0.494, 0.25, 0.0674], ["S", "8d", 0.1565, 0.5854, 0.9644]], "relaxed_in": "r²SCAN+rVV10", "starting_structure": "a measured one from the Crystallography Open Database"}, "values": {"band_gap_in_mTASK_in_eV": 2.55, "excess_of_the_least_direct_gap_over_the_band_gap_in_mTASK_in_eV": 0.05}, "notes_on_the_results": {"notes": ["Band gap in mTASK, by VASP, on the structure that r²SCAN+rVV10 gave: 2.55 eV, indirect, from the zone-boundary point k = (0, 0, 0.5) to a point near k = (0.25, 0, 0). The least direct gap is 2.60 eV, at a point near k = (0, 0, 0.17). Here k is in the reciprocal axes of the conventional cell.", "Band gap in r²SCAN+rVV10 itself, by our DFT code in the ground state: 1.69 eV, indirect, from the zone-boundary point k = (0, 0, 0.5) to a point near k = (0, 0, 0.17)."]}, "run_times": {"this_calculation": ["VASP, mTASK ground state and band-edge search (32 atoms, 3×3×3 k-mesh): 56 min on 16 vCPUs (AMD EPYC)."]}}